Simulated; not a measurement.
{"formula": "K2SiF6", "space_group": "Fm-3m", "property": "band gap under pressure", "method": {"name": "r²SCAN, from cells of slightly less and more volume with the shape and atoms relaxed, at 0 K", "program": "dft", "known_error": "In our tests of r²SCAN on nine mostly stiff crystals without moments, the gap's dE/d ln V was on average 1.0 eV from the measured one and its dE/dP 7 meV per GPa, though a soft crystal's error per GPa can be many times that."}, "notes": ["The remaining notes are on the crystal's structure and ground state.", "The gap of a halide in r²SCAN is typically 25 to 35% too narrow, by our tests."], "values": {"gap_slope_with_pressure_meV_per_GPa": 220, "gap_slope_with_log_volume_eV": -5.43, "least_direct_gap_slope_with_log_volume_eV": -5.43, "hydrostatic_bulk_modulus_GPa": 24.7}, "structure": {"cell": {"a": 8.041}, "sites": [["K", "8c", 0.25, 0.25, 0.25], ["Si", "4a", 0, 0, 0], ["F", "24e", 0.2109, 0, 0]], "relaxed_in": "r²SCAN", "starting_structure": "a measured one from the Crystallography Open Database"}, "ground_state": {"method": "r²SCAN", "program": "dft", "energy_above_hull_meV_per_atom": 0, "band_gap_eV": 8.59, "magnetic_order": "none"}, "notes_on_the_results": {"notes": ["With 2% less and more volume (steps of 0.02 in ln V), and the shape and atoms relaxed, the pressure changes by +0.52 and −0.47 GPa, which is a bulk modulus of 24.7 GPa.", "The r²SCAN gap changes by +110 meV when squeezed and by −108 meV when stretched, so dE/d ln V is −5.43 eV and dE/dP is 220.2 meV per GPa.", "The gap stays direct, so the least direct gap has nearly the same slope."]}, "run_times": {"this_property": ["r²SCAN relaxation in a fixed cell, 3 runs (9 atoms, 7×7×7 k-mesh): from 8 s (2 steps) to 16 s (3 steps) on 4 vCPUs (AMD EPYC), summing to 34 s.", "r²SCAN single point with band energies, 3 runs (9 atoms, 4×4×4 k-mesh, bands at 22 k-points): 8 to 9 s each on 4 vCPUs (AMD EPYC), summing to 25 s.", "Together these used 3.9 vCPU-minutes."]}}